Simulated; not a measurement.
{"formula": "CrCo2ZnC", "space_group": "P4/mmm", "property": "orbital make-up of the electronic states", "method": {"name": "r²SCAN, with Löwdin's projections of the states", "program": "our DFT code", "known_error": "In our tests on 61 crystals, our DFT code and VASP agreed within 0.05 eV on a centre and 1 point on a share nine times in ten, but another choice of orbitals often changes a share by 10 to 60% of itself, and typically moves a centre by 0.1 eV, or by 0.3 for an early metal's d and 0.7 for a metal's p."}, "notes": ["Our DFT code projects the states on free atoms' orbitals, made orthogonal by Löwdin's method, and our own script averages over energy, so counts and shares are approximate.", "A shell's centre is the mean energy of the middle 80% of its filled states, over all its element's atoms, and its marks are the means around their 10% and 90% points. Its count includes its share of the bonds, so a formally empty shell has one too.", "In our tests against measurement (in arXiv:1505.05245 and arXiv:2007.11150), r²SCAN put the d states of Zn and Cd 1.6 to 3.2 eV too high.", "Energies are from the Fermi level, and states are counted down to −12 eV, or −17 for Cr 3d, Zn 3d and C 2p. A shell may have gaps between its marks, so its centre is a mean and needn't be a level. Weight in a distant band can pull a mark far out, and the centre too.", "Densities of states are of both spins, and are converged to about 5%, except beside narrow peaks and in dips. Those at the Fermi level are averaged over about 0.1 eV, so beside a steep edge they take in its tail.", "The rest of the states lies in shells that aren't named, such as most elements' outer s, or in no orbital, as between the atoms. Most metals' empty p shells aren't projected on, so their neighbours' counts and shares take in part of that weight.", "The remaining notes are on the crystal's structure and ground state.", "r²SCAN puts the magnetic metals Cr, Fe and Co too low in energy beside many of their compounds, so one that has been made can seem unstable, most of all where that element is among its competing phases.", "r²SCAN can give a metal moments that are too large, or that the real one lacks, and can choose the wrong order."], "values": {"filled_shells": {"Cr 3d": {"electrons_per_atom": 5.2, "centre_eV": -2.38, "lower_mark_eV": -6.1, "upper_mark_eV": -0.7}, "Co 3d": {"electrons_per_atom": 7.8, "centre_eV": -2.31, "lower_mark_eV": -4.9, "upper_mark_eV": -0.7}, "Zn 3d": {"electrons_per_atom": 10.0, "centre_eV": -7.27, "lower_mark_eV": -7.5, "upper_mark_eV": -6.8}, "C 2p": {"electrons_per_atom": 3.5, "centre_eV": -5.52, "lower_mark_eV": -7.5, "upper_mark_eV": -2.9}}, "states_at_the_fermi_level_per_eV_per_atom": 0.69, "mean_states_per_eV_per_atom_in_ranges_from_the_fermi_level": {"−1.5 to 0 eV": 0.96, "−0.3 to 0 eV": 0.6, "0 to 0.3 eV": 0.6, "0 to 1.5 eV": 0.67}, "shares_at_the_fermi_level_percent": {"Co 3d": 63, "Cr 3d": 23, "C 2p": 6, "Zn 3d": 1, "the rest": 7}, "states_at_the_fermi_level_per_eV_per_atom_of_its_element": {"Cr 3d": 0.79, "Co 3d": 1.07, "Zn 3d": 0.024, "C 2p": 0.21}}, "structure": {"cell": {"a": 3.764, "c": 3.853}, "sites": [["Cr", "1a", 0, 0, 0], ["Co", "2e", 0, 0.5, 0.5], ["Zn", "1c", 0.5, 0.5, 0], ["C", "1b", 0, 0, 0.5]], "relaxed_in": "r²SCAN", "starting_structure": "a calculated one from the Alexandria database"}, "ground_state": {"method": "r²SCAN", "program": "our DFT code", "energy_above_hull_meV_per_atom": 111, "magnetic_order": "ferromagnetic"}, "notes_on_the_results": {"notes": ["Within 1.5 eV of the Fermi level the density of states, per eV and atom and averaged over about 0.1 eV, is highest (1.66) at −1.25 eV. It stays above half of that from −2.78 to −0.68 eV, which reaches beyond those 1.5 eV. Within 1.5 eV of the Fermi level it is lowest (0.50) at −0.40 eV."]}, "run_times": {"this_property": ["Our DFT code, r²SCAN single point with density of states (5 atoms, 900 k-points, 5,508-point k-mesh for the density of states, spin-polarised): 20 s on 16 vCPUs (Intel Xeon)."]}}